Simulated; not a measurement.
{"subject": "Segregation of Al in place of Si to the coincidence interface of Si-terminated NiSi2(111) with O-terminated α-quartz SiO2(0001)", "series": ["Guests in place of Si at the coincidence interface of Si-terminated NiSi2(111) with O-terminated α-quartz SiO2(0001), in which the guest changes", "Al in place of Si at the interfaces of NiSi2 (fluorite), in which the other material or the faces that meet changes"], "method": "Plane-wave PAW r²SCAN, at a cutoff of 540 eV, with no spin–orbit coupling, zero-point energy or entropy. The periodic cell has 179 sites and one guest for every 0.88 nm² of the interface, 10.1 Å from its images. Its size is fixed, and its second interface, whose atoms are held, is 16.6 Å away across the NiSi2. The learned potential PET-MAD proposed forms at the interface from 77 starts. r²SCAN relaxed 8 of those forms, mostly the likeliest to be lowest. The perfect crystal, in a cell of 96 sites, was searched likewise. Throughout, the perfect crystal included, the guest replaces one Si atom. It may prefer another sort of site, which isn't compared here. A guest beside a vacancy wasn't tried, and a large one may lie lower there. Nor was it tried on the sites of the SiO2 or inside that, where it may lie lower. Relaxations ran to 0.015 eV/Å, looser than the program's default, on 4 k-points with a Gaussian smearing of 0.25 eV. Each energy is a single point on 24 k-points, at a smearing of 0.15 eV, with a search for lower electronic states, extrapolated to no smearing. In those the program solves a few k-points and interpolates to the rest, which isn't its default, and the search's trials take a coarser mesh. The other cells' meshes are about as dense. The other methods are such single points on r²SCAN's lowest structures, scaled to their own volume of NiSi2: PBEsol (510 eV, lengths × 1.0007) and RPBE (510 eV, lengths × 1.0174). Neighbours are an element's atoms up to 1.25 times as far as its nearest. A segregation energy is a form's energy less that of the guest's lowest form in the perfect crystal, so a negative one means that the interface binds it. Whether the guest would dissolve or precipitate isn't tested.", "known_errors": "In our tests on 6 cases at interfaces, twice the area moved the lowest segregation energy by 0.04 eV on average (8% of the mean size, and at most 0.11 eV), and the change in the work of separation by 0.07 eV on average (8% of the mean size, and at most 0.18 eV). Harder searches on other potentials found a form over 0.05 eV lower, in the bulk or at the interface, in none of 20 random cases, and on the faces in 4 of 20. None of those tests had a compound wire or SiO2. ", "lab_check": "Too few measurements could be compared to pass or fail our segregation energies at interfaces. Against the only one, a loosely measured enthalpy at Al's interface with Al₂O₃, r²SCAN bound the guest too weakly, by 57% of the measured size.", "clean_interface": {"method": "r²SCAN", "surface_cells_of_wire_and_partner": [7, 4], "angle_between_their_shortest_lattice_vectors_deg": 19.1, "wire_strain_percent": 0, "partner_principal_strains_percent": [2.4, 2.4], "wire_thickness_A": 16.6, "partner_thickness_A": 10.9, "wire_atoms_in_a_full_layer": 21, "wire_atoms_added_at_the_interface": 6, "wires_outer_layers": [{"atoms": 27, "spacing_from_the_partners_first_layer_A": 3.17}], "pairs_across_the_interface": {"Ni-O": {"shortest_A": 3.16}, "Ni-Si": {"shortest_A": 3.82}, "Si-O": {"shortest_A": 1.61, "within_2.12_A": {"pairs_per_nm2": 9.1, "mean_A": 1.64}}, "Si-Si": {"shortest_A": 3.04}}, "a_layer_of_the_wire": "It has 3 planes, over which its values are means. The outermost plane is 1.77 Å from the partner's first layer.", "work_of_separation_J_m2": 5.64, "parted_face": "The faces keep the interface's own arrangement or number of atoms, so they aren't both perfect.", "work_of_adhesion_against_a_perfect_face_J_m2": 4.92, "work_of_parting_one_layer_within_the_wire_J_m2": 2.64, "bonds_that_the_partners_bare_face_formed_A": {"O-O": [1.61, 1.61, 1.61, 1.62]}, "partner": "Every layer of it has distorted, by 0.22 to 0.83 Å.", "found_by": "learned potentials' searches over translations and the number of the wire's formula units, with the lowest forms relaxed in r²SCAN. The orientation and termination were chosen, and the interface was kept sharp.", "antisites": "The clean interface already has Ni on a site of the crystal's Si (4.9 Å from the plane). Sites here are named by their atoms in the clean cell. So a guest or vacancy in such an atom's place is really on the other sublattice, and its binding includes that antisite's removal, while the other element in its place restores the crystal's order."}, "in_the_perfect_crystal": [{"form": "in place of Si", "r²SCAN": {"site_without_the_guest": {"neighbours": "4 Ni at a mean 2.33 Å and 6 Si at a mean 2.69 Å", "Voronoi_volume_A3": 14.0}, "guest_to_neighbours_A": {"Ni": [2.39, 2.39, 2.39, 2.39], "Si": [2.68, 2.68, 2.68, 2.68, 2.68, 2.68]}, "guest_Voronoi_volume_A3": 14.3, "largest_move_of_the_host_A": 0.06, "guest_Bader_charge_e": 2.2, "guest_Hirshfeld_moment_muB": 0.0}, "PBEsol": {"guest_Hirshfeld_moment_muB": 0.0}, "RPBE": {"guest_Hirshfeld_moment_muB": 0.0}}], "at_the_interface": [{"form": "in place of Si, on the plane (the tightest site)", "such_places_per_nm2": 1.14, "r²SCAN": {"site_without_the_guest": {"neighbours": "2 O at a mean 1.65 Å and 2 Ni at a mean 2.27 Å", "Voronoi_volume_A3": 12.2}, "guest_to_neighbours_A": {"O": [1.71, 1.72]}, "guest_Voronoi_volume_A3": 13.8, "largest_move_of_the_host_A": 0.23, "guest_Bader_charge_e": 2.39, "guest_Hirshfeld_moment_muB": 0.0, "segregation_energy_eV": -0.19}, "PBEsol": {"guest_Hirshfeld_moment_muB": 0.0}, "RPBE": {"guest_Hirshfeld_moment_muB": 0.0}}, {"form": "in place of Si, on the plane", "such_places_per_nm2": 1.14, "r²SCAN": {"site_without_the_guest": {"neighbours": "2 O at a mean 1.63 Å and 1 Ni at a mean 2.24 Å", "Voronoi_volume_A3": 13.0}, "guest_off_that_site_A": 0.56, "guest_to_neighbours_A": {"O": [1.72, 1.73]}, "guest_Voronoi_volume_A3": 12.1, "largest_move_of_the_host_A": 0.6, "guest_Bader_charge_e": 2.37, "guest_Hirshfeld_moment_muB": 0.0, "segregation_energy_eV": -0.06}}, {"form": "in place of Si, 3.5 Å from the plane", "such_places_per_nm2": 1.14, "r²SCAN": {"site_without_the_guest": {"neighbours": "4 Ni at a mean 2.33 Å and 6 Si at a mean 2.68 Å", "Voronoi_volume_A3": 14.0}, "guest_to_neighbours_A": {"Ni": [2.37, 2.38, 2.4, 2.46], "Si": [2.57, 2.62, 2.63, 2.72, 2.74, 2.75]}, "guest_Voronoi_volume_A3": 14.3, "largest_move_of_the_host_A": 0.07, "guest_Bader_charge_e": 2.21, "guest_Hirshfeld_moment_muB": 0.0, "segregation_energy_eV": 0.27}}, {"form": "in place of Si, on the plane", "such_places_per_nm2": 1.14, "r²SCAN": {"site_without_the_guest": {"neighbours": "2 O at a mean 1.65 Å", "Voronoi_volume_A3": 13.2}, "guest_to_neighbours_A": {"O": [1.72, 1.73]}, "guest_Voronoi_volume_A3": 14.8, "largest_move_of_the_host_A": 0.24, "guest_Bader_charge_e": 2.36, "guest_Hirshfeld_moment_muB": 0.0, "segregation_energy_eV": 0.27}}, {"form": "in place of Si, on the plane", "such_places_per_nm2": 1.14, "r²SCAN": {"site_without_the_guest": {"neighbours": "2 O at a mean 1.63 Å", "Voronoi_volume_A3": 13.6}, "guest_to_neighbours_A": {"O": [1.69, 1.72]}, "guest_Voronoi_volume_A3": 15.1, "largest_move_of_the_host_A": 0.42, "guest_Bader_charge_e": 2.39, "guest_Hirshfeld_moment_muB": 0.0, "segregation_energy_eV": 0.36}}, {"form": "in place of Si, 3.6 Å from the plane", "such_places_per_nm2": 1.14, "r²SCAN": {"site_without_the_guest": {"neighbours": "4 Ni at a mean 2.33 Å and 6 Si at a mean 2.66 Å", "Voronoi_volume_A3": 13.6}, "guest_to_neighbours_A": {"Ni": [2.36, 2.37, 2.41, 2.42], "Si": [2.57, 2.59, 2.64, 2.65, 2.69, 2.74]}, "guest_Voronoi_volume_A3": 13.9, "largest_move_of_the_host_A": 0.08, "guest_Bader_charge_e": 2.21, "guest_Hirshfeld_moment_muB": 0.0, "segregation_energy_eV": 0.41}}, {"form": "in place of Si, 2.1 Å from the plane (the roomiest site)", "such_places_per_nm2": 1.14, "r²SCAN": {"site_without_the_guest": {"neighbours": "3 Ni at a mean 2.28 Å and 3 Si at a mean 2.64 Å", "Voronoi_volume_A3": 21.5}, "guest_to_neighbours_A": {"Ni": [2.31, 2.38, 2.4], "Si": [2.66, 2.67, 2.72, 3.2]}, "guest_Voronoi_volume_A3": 22.3, "largest_move_of_the_host_A": 0.06, "guest_Bader_charge_e": 1.71, "guest_Hirshfeld_moment_muB": 0.0, "segregation_energy_eV": 0.67}}], "lowest_form": {"segregation_energy_eV": {"r²SCAN": -0.19, "PBEsol": -0.21, "RPBE": -0.33}, "agreement": "The methods agree on the sign. In r²SCAN, PBEsol and RPBE the interface binds the guest. They span 0.14 eV, or 42% of the largest."}, "cohesion": {"method": "The cell is parted between its two materials by 13 Å of vacuum, with a dipole correction, and relaxed. The change in the work of separation is the guest's energy on the faces less that in its lowest form at the interface (Rice and Wang's measure), so a positive one strengthens it and a negative one embrittles it. This is ideal brittle parting, with no plasticity, and it matters only as far as the guest gathers there. r²SCAN relaxed 7 of the potential's forms on the faces. The two materials stay joined at the cell's second interface.", "lab_check": "This sort missed its lab check, of the sign of a guest's effect on adhesion. With the guest in the lowest form that counted on either face, r²SCAN (in some cases r²SCAN+rVV10) had the right sign in 12 of 13 cases where it lowers a measured adhesion, and in 6 of 11 where it raises one (3 of 11 before we found values on oxides' faces unsound, and stopped counting them). With the guest kept on the wire's face those were 9 of 13 and 9 of 11. Most of the measurements are loose, and a bare face can be far more reactive than a real one.", "doubts": ["The bare oxygen-rich face is far more reactive than a real one, and the lowest way of pairing its oxygens wasn't searched for."], "with_the_guest_on_the_face_of_the_wire": {"form": "in place of Si, 1.5 Å beneath the outermost plane of the face of NiSi2, though open to the vacuum", "r²SCAN": {"site_without_the_guest": {"neighbours": "3 Ni at a mean 2.41 Å and 5 Si at a mean 2.65 Å"}, "guest_to_neighbours_A": {"Ni": [2.45, 2.46, 2.6], "Si": [2.45, 2.61, 2.67, 2.84, 2.84]}, "largest_move_of_the_host_A": 0.1, "guest_Bader_charge_e": 1.93, "guest_Hirshfeld_moment_muB": 0.0, "change_in_work_function_eV": 0.02, "segregation_energy_eV": 0.44}, "PBEsol": {"guest_Hirshfeld_moment_muB": 0.0}, "RPBE": {"guest_Hirshfeld_moment_muB": 0.0}, "change_in_work_of_separation_eV_per_guest": {"r²SCAN": 0.63, "PBEsol": 0.57, "RPBE": 0.66}, "at_this_coverage": {"r²SCAN": {"J_m2": 0.11, "percent_of_the_clean_work": 2.0}}, "agreement": "The methods agree on the sign. In r²SCAN, PBEsol and RPBE it raises the work of this parting, which may not be the easiest. They span 0.09 eV, or 14% of the largest."}, "with_the_guest_on_the_face_of_the_other_material": "No value is given. That parting may be the easier one.", "notes_on_the_results": {"doubts": ["The clean NiSi2 parts more easily within itself, so this isn't where the joint would break, and its own atoms may also gain by staying on the other face."]}}, "structure": {"about": "The lowest form at the interface, relaxed in r²SCAN, in Å, from the guest outwards. The interface is normal to z.", "cell": [[9.52, 3.298, 0.0], [-7.616, 6.596, 0.0], [-0.195, -0.336, 27.53]], "atoms": "Al 0.00 0.00 0.00; O -1.26 0.85 0.80; O 1.33 -0.27 1.06; Ni 0.21 0.14 -2.38; Ni 0.08 -2.18 -1.30; Si -1.79 -0.96 -1.99; Si 2.15 -0.97 -1.94; Si 0.18 2.38 -1.99; Si 1.97 -1.41 1.97; Si -1.96 1.90 1.77; Si -0.27 -3.59 0.35; O 0.78 -2.19 2.78; O -1.02 2.30 3.03; O 2.72 -2.64 1.19; O -1.87 -1.97 2.95; Si -1.57 1.20 -3.54; O -3.57 -1.75 0.93; Si 0.14 -1.86 -3.68; O -2.33 3.29 0.99; Si 4.11 -0.53 -0.59; Si 1.97 1.17 -3.53; O 1.43 3.10 2.48; O -1.75 -3.72 1.03; O 3.04 -0.65 2.91; O -3.36 1.33 2.33; Si -2.78 -2.80 1.89; Si -0.49 -2.19 3.78; Ni -3.56 0.24 -2.76; Si 0.42 2.62 3.65; O 3.56 2.59 1.17; Ni -1.75 -3.11 -2.89; Ni 2.01 -3.07 -2.87; O 0.97 1.30 4.42; Ni -1.68 3.44 -2.85; Si 4.47 1.68 0.20; Si 0.14 -4.28 -2.19; Si -3.65 2.50 -1.92; Si 3.99 -2.81 0.14; Ni 2.10 3.42 -2.78; Ni 3.98 0.14 -2.89; Ni 0.16 0.16 -4.94; O -0.32 -1.01 4.84; Si -3.65 -1.99 -3.49; Si 0.27 0.33 5.52; Si 4.00 -2.08 -3.53; Si 0.20 4.54 -3.53; Si 4.43 -0.39 3.67; Si -4.33 1.35 3.62; O -0.54 -3.64 4.49; Si -5.46 -0.92 -2.03; O -3.84 0.18 4.63; O 0.27 3.83 4.70; Si -3.62 0.19 -5.03; Si -1.72 -3.16 -5.13; O 5.68 -0.49 2.63; Ni -1.84 1.33 -5.90; Si 2.06 -3.11 -5.11; O 4.53 1.09 4.30; Ni 0.16 -2.14 -5.97; Si 5.91 -0.95 -2.10; O -0.95 1.12 6.18; Ni 2.18 1.34 -5.89; Si -1.76 3.47 -5.10; Si 2.09 3.47 -5.05; Si 3.99 0.19 -5.12; Si -5.49 1.29 -3.42; O -5.85 1.04 3.15; O -4.30 2.78 4.38; O 4.50 -1.49 4.85; O 1.34 -0.12 6.65; Si -1.64 -0.85 -6.53; Si 1.97 -0.85 -6.53; Si 0.16 2.24 -6.51; Si -6.74 0.48 1.93; Si -4.41 -1.13 5.36; Ni -3.60 -2.00 -5.85; O -3.19 -1.74 6.23; Si 3.82 -2.79 5.52; O -7.07 1.72 0.93; Ni 3.95 -1.99 -5.87; O 2.54 -2.42 6.46; Si -1.07 -4.79 5.50; Ni 0.16 4.51 -5.88; O -2.63 3.17 6.41; Si -1.74 2.09 7.19; Si 1.83 -1.41 7.50; Si 0.17 -4.29 -6.60; Si -3.68 2.41 -6.61; Ni -5.53 1.27 -5.82; Si -2.96 -3.03 7.20; Si 0.16 -2.00 -8.21; Si -1.76 1.30 -8.17; O -5.68 -0.70 6.25; Si 2.07 1.29 -8.16; O 0.55 -2.07 8.25; O -2.76 1.16 8.03; O -0.66 2.92 8.07; Si -5.49 -0.89 -6.59; O 1.99 2.55 8.01; Si 5.88 -0.92 -6.58; O -1.93 -2.83 8.42; Si -3.62 -1.98 -8.14; Ni -1.75 -0.89 -8.94; O 2.85 -0.99 8.67; Ni 2.06 -0.90 -8.95; Ni 0.15 2.37 -8.94; Si 3.94 -1.98 -8.16; O 5.09 -0.05 7.77; Si 0.17 4.55 -8.16; Si 0.71 2.90 8.93; Si -0.67 -2.33 9.27; O 7.19 -0.93 6.33; Si 0.15 0.19 -9.72; Si -6.54 0.27 7.21; O -5.48 1.12 8.11; Ni 0.17 -4.22 -8.92; Si -4.08 1.06 8.93; O -7.44 1.36 6.42; Si -5.54 1.29 -8.14; Ni -3.67 2.41 -8.94; Si 4.22 -0.26 9.11; Ni 3.98 2.40 -8.92; O -1.22 -1.04 10.09; Si -1.74 -3.10 -9.67; O 0.42 1.86 10.15; Si -3.65 0.21 -9.70; Si 2.05 -3.10 -9.72; Si -1.75 3.50 -9.67; Si 3.98 0.21 -9.67; Si 2.06 3.49 -9.68; O -4.03 -0.36 9.71; O 1.11 4.34 9.54; O 3.78 1.09 9.91; Ni 5.88 -0.90 -8.89; O -0.19 -3.34 10.50; O -4.03 2.28 10.00; O 5.15 -1.19 10.06; Si -1.77 -0.88 -11.28; Si 2.07 -0.91 -11.29; Si 0.15 2.40 -11.28; Si -1.91 -1.05 11.62; Si -0.05 2.07 11.72; Si -4.99 -1.07 10.86; Si 0.15 -4.19 -11.25; Ni 0.16 0.18 -12.04; Si 1.90 -1.17 11.86; Si -3.66 2.41 -11.28; Si 3.97 2.42 -11.25; Si -3.91 2.12 11.64; Ni -1.75 -3.08 -11.95; Ni -3.68 0.23 -12.01; Ni 2.05 -3.13 -12.04; Ni -1.75 3.53 -11.98; Ni 4.00 0.21 -11.96; Ni 2.05 3.53 -11.97; Ni -0.04 -2.32 12.47; Si 5.88 -0.89 -11.23; Ni -2.00 1.05 12.52; Ni 1.81 0.95 12.64; Si 2.10 1.34 -12.71; Si -1.76 1.32 -12.78; Si 5.61 -1.17 11.65; Si 0.14 -2.04 -12.83; Si -0.11 -0.12 13.10; Ni -3.78 -2.23 12.44; Ni -0.08 4.34 12.47; Ni 3.72 -2.33 12.58; Si -3.63 -1.97 -12.83; Si 3.96 -1.98 -12.75; Ni -5.88 0.84 12.23; Si -1.97 3.24 13.08; Si 0.15 4.63 -12.82; Si -7.89 1.63 11.00; Si 1.80 3.16 13.15; Si 1.81 -3.53 13.07; Si 3.81 -0.07 13.14; Si -3.90 -0.06 13.13; Si -1.94 -3.40 13.17; Si -5.60 1.28 -12.95"}, "run_times": ["relaxations with the learned potential PET-MAD, which propose the guest's sites, 3 runs (96 to 179 atoms): 80 to 678 s each on 16 vCPUs (AMD EPYC, Intel Xeon).", "r²SCAN relaxation, 13 runs (96 to 179 atoms): 88 to 2,101 s each on 8 vCPUs (AMD EPYC, AMD EPYC 9755, Intel Xeon).", "r²SCAN single point, with a search for lower electronic states, in the DFT code, 2 runs (96 atoms): 524 to 568 s each on 8 vCPUs (AMD EPYC).", "PBEsol stresses of the perfect crystal, for its lattice, in the DFT code (3 atoms): 6 s on 16 vCPUs (AMD EPYC).", "PBEsol single point, with a search for lower electronic states, in the DFT code, 2 runs (96 atoms): 288 to 388 s each on 8 vCPUs (AMD EPYC 9755, Intel Xeon).", "RPBE stresses of the perfect crystal, for its lattice, in the DFT code (3 atoms): 6 s on 16 vCPUs (AMD EPYC).", "RPBE single point, with a search for lower electronic states, in the DFT code, 2 runs (96 atoms): 232 to 368 s each on 8 vCPUs (AMD EPYC, Intel Xeon).", "r²SCAN single point, with a search for lower electronic states, in the DFT code, 11 runs (179 atoms): 642 to 3,480 s each on 16 vCPUs (AMD EPYC, Intel Xeon, Intel Xeon 6975P-C).", "PBEsol single point, with a search for lower electronic states, in the DFT code, 3 runs (179 atoms): 385 to 985 s each on 16 vCPUs (AMD EPYC, Intel Xeon).", "RPBE single point, with a search for lower electronic states, in the DFT code, 3 runs (179 atoms): 394 to 1,286 s each on 16 vCPUs (Intel Xeon).", "r²SCAN relaxation, 9 runs (179 atoms): 196 to 586 s each on 16 vCPUs (AMD EPYC, Intel Xeon, Intel Xeon Platinum 8488C).", "r²SCAN single point, with a search for lower electronic states, in the DFT code, in which at least one calculation stopped for want of memory (179 atoms): 1,018 s on 16 vCPUs (Intel Xeon).", "r²SCAN single point, with a search for lower electronic states, in the DFT code (179 atoms): 117 s on one H100.", "PBEsol single point, with a search for lower electronic states, in the DFT code, 2 runs (179 atoms): 32 to 44 s each on one H100.", "RPBE single point, with a search for lower electronic states, in the DFT code, 2 runs (179 atoms): 34 to 55 s each on one H100."]}